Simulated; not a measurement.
{"formula": "SrGaSbO5", "space_group": "C2/c", "property": "electronic permittivity and Born charges", "method": {"name": "HSE06 perturbation theory, with the ions held, on the structure from r²SCAN", "program": "dft", "known_error": "In our tests of HSE06 on 19 crystals without moments, the electronic permittivity was typically 2% from the measured one, and at worst 35% too low."}, "notes": ["The indices and the reflectance, at normal incidence, hold well below the gap and above the vibrations, and the polarisability is by Clausius and Mossotti's relation. A single permittivity is a mean over directions, and the single index and the reflectance follow from the mean electronic permittivity. The principal indices are listed lowest first, and the birefringence is their spread.", "Tensors have x along a and y in the plane of a and b, and a Born tensor is that of the atom at its site's listed position, with a row for each direction of the field. An element's sites are numbered in the structure's order.", "The structure's stability wasn't tested in HSE06.", "The values leave out spin–orbit coupling.", "The remaining notes are on the crystal's structure and ground state.", "The gap in r²SCAN is typically 20 to 30% too narrow, by our tests."], "caution": "Some of these results are doubtful; see the notes after them.", "values": {"electronic_permittivity": 3.36, "refractive_index": 1.83, "principal_refractive_indices": [1.806, 1.84, 1.851], "birefringence": 0.045, "reflectance_below_the_gap": 0.086, "electronic_polarisability_Å3_per_formula_unit": 11.3, "electronic_permittivity_tensor": [[3.29, 0, 0.05], [0, 3.43, 0], [0.05, 0, 3.35]], "born_charges_e": [{"site": "Sr", "mean": 2.5, "tensor": [[2.51, 0, 0.22], [0, 2.71, 0], [0.21, 0, 2.29]]}, {"site": "Ga", "mean": 2.91, "tensor": [[2.73, 0, 0.42], [0, 3.21, 0], [-0.12, 0, 2.79]]}, {"site": "Sb", "mean": 4.86, "tensor": [[4.76, 0.18, -0.35], [0.35, 4.65, -0.06], [0.21, 0.22, 5.18]]}, {"site": "O1", "mean": -2.1, "tensor": [[-1.6, 0, 0.74], [0, -1.82, 0], [0.66, 0, -2.89]]}, {"site": "O2", "mean": -2.03, "tensor": [[-1.81, 0.17, 0.1], [0.16, -2.39, -0.44], [0.1, -0.45, -1.9]]}, {"site": "O3", "mean": -2.05, "tensor": [[-2.39, -0.49, -0.62], [-0.46, -1.99, -0.23], [-0.58, -0.28, -1.78]]}]}, "structure": {"cell": {"a": 6.868, "b": 9.275, "c": 7.376, "beta": 113.97}, "sites": [["Sr", "4e", 0, 0.3346, 0.25], ["Ga", "4e", 0, 0.6893, 0.25], ["Sb", "4a", 0, 0, 0], ["O", "4e", 0, 0.0699, 0.25], ["O", "8f", 0.0993, 0.1987, 0.5994], ["O", "8f", 0.1979, 0.4389, 0.9188]], "relaxed_in": "r²SCAN", "starting_structure": "a calculated one from the Alexandria database"}, "ground_state": {"method": "r²SCAN", "program": "dft", "energy_above_hull_meV_per_atom": 0, "magnetic_order": "none"}, "notes_on_the_results": {"notes": ["Those differ slightly, which adds to the error of any difference between the runs, and can by itself fail a check.", "The field's k-mesh was a little too coarse. So HSE06's response is corrected by two thirds of the change that r²SCAN shows from that mesh to a converged one, since HSE06's electronic permittivity changed by about that share in our tests. Uncorrected, the mean electronic permittivity is 3.33."]}, "run_times": {"this_property": ["HSE06 single point (16 atoms, 16 k-points): 7 s on 16 vCPUs (AMD EPYC).", "HSE06 DFPT permittivity and Born charges with their ground state (16 atoms, 16 k-points): 19 min on 16 vCPUs (Intel Xeon).", "r²SCAN DFPT permittivity and Born charges with their ground state (16 atoms, 16 k-points): 58 s on 16 vCPUs (Intel Xeon).", "r²SCAN DFPT permittivity and Born charges with their ground state (16 atoms, 45 k-points, further k-points of its own for the field's response): 19 s on 16 vCPUs (AMD EPYC).", "Together these used 5.5 vCPU-hours."]}}